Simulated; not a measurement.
{"formula": "RbSrCl3", "space_group": "Pm-3m", "property": "effective masses", "method": {"name": "r²SCAN+rVV10 without spin–orbit coupling or phonons, as the bare bands' conductivity masses, averaged over each edge's carriers at 300 K", "program": "The DFT code and BoltzTraP2 26.3.1", "known_error": "In our tests against HSE06 with spin–orbit coupling, r²SCAN's mean masses were 8% off for the electrons of 12 semiconductors and 13% off for the holes of nine, which were mostly too light."}, "notes": ["The distance to the next band is the least at one k-point, among the states within 0.1 eV of the edge.", "Spin–orbit coupling splits a degenerate valence top, and in our tests on nine cubic crystals made the holes' density-of-states mass 1.8 times lighter.", "The remaining notes are on the crystal's structure and ground state.", "The gap of a halide in r²SCAN+rVV10 is typically 25 to 35% too narrow, by our tests."], "caution": "The crystal's structure or ground state is in some doubt; see the notes after the results.", "structure": {"cell": {"a": 5.606}, "sites": [["Rb", "1a", 0, 0, 0], ["Sr", "1b", 0.5, 0.5, 0.5], ["Cl", "3c", 0, 0.5, 0.5]], "relaxed_in": "r²SCAN+rVV10", "starting_structure": "a calculated one from the Materials Cloud three-dimensional crystals database, as copied in the data set Massive Atomic Diversity"}, "values": {"electron_mass_mₑ": 0.46, "electron_density_of_states_mass_mₑ": 0.46, "effective_density_of_conduction_states_at_300_K_per_cm3": 7.7e+18, "conduction_bottom_at": "Γ", "distance_to_the_next_conduction_band_eV": 1.24, "hole_mass_mₑ": 2.8, "hole_density_of_states_mass_mₑ": 10, "effective_density_of_valence_states_at_300_K_per_cm3": 8e+20, "valence_top_at": "R", "distance_to_the_next_valence_band_eV": 0.0}, "ground_state": {"method": "r²SCAN+rVV10", "program": "dft", "energy_above_hull_meV_per_atom": 96, "magnetic_order": "none"}, "notes_on_the_results": {"notes": ["Three bands meet at the valence top, to within 5 meV.", "The remaining notes are on the crystal's structure and ground state.", "Another structure of this formula, one built by analogy with a form of RbSrI₃, in space group Cmcm, lies 67 meV per atom below the crystal."]}, "run_times": {"this_property": ["r²SCAN+rVV10 single point with band energies, 4 runs (5 atoms, 54 k-points): from 6 s (bands at 1 k-point) to 14 s (bands at 154 k-points) on 4 vCPUs (AMD EPYC), summing to 38 s.", "r²SCAN+rVV10 single point with band energies, 2 runs (5 atoms, 54 k-points, bands at 320 k-points): 7 to 9 s each on 16 vCPUs (AMD EPYC).", "BoltzTraP2, band interpolation and Boltzmann transport (5 atoms, 7 bands, 229 irreducible k-points): 6 s on 4 vCPUs (Intel Xeon).", "Together these used 7.2 vCPU-minutes."]}}